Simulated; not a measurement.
{"formula": "Ag2Zn4Al", "space_group": "R-3m", "property": "plasma frequency and Fermi velocity", "method": {"name": "r²SCAN", "program": "The DFT code and BoltzTraP2 26.3.1", "known_error": "In our tests on 28 metals, its plasma frequencies missed the measured ones by 13% in the median and were mostly too high, most of all in the magnets Fe and FeSn, at 1.7 and 2.6 times the measured."}, "notes": ["BoltzTraP2 interpolated the bands from 1500 irreducible k-points. The sums over the Fermi surface are at 300 K, without spin–orbit coupling. The plasma frequency is Drude's, unscreened. All electrons are taken to have one mean free path λ, which isn't calculated. Correlations that make electrons heavier are left out."], "structure": {"cell": {"a": 2.811, "c": 48.61}, "sites": [["Ag", "6c", 0, 0, 0.2345], ["Zn", "6c", 0, 0, 0.1447], ["Zn", "6c", 0, 0, 0.2881], ["Al", "3a", 0, 0, 0]], "relaxed_in": "r²SCAN", "starting_structure": "a calculated one from the Alexandria database"}, "values": {"plasma_frequency_eV": 7.24, "rms_fermi_velocity_1e5_m_per_s": 10.3, "resistivity_times_mean_free_path_1e-16_ohm_m2": 10.7, "lowest_plasma_frequency_eV": 6.75, "highest_plasma_frequency_eV": 8.13, "resistivity_times_mean_free_path_along_best_axis_1e-16_ohm_m2": 9.59, "resistivity_times_mean_free_path_along_worst_axis_1e-16_ohm_m2": 11.3}, "ground_state": {"method": "r²SCAN", "program": "dft", "energy_above_hull_meV_per_atom": 117, "magnetic_order": "none"}, "notes_on_the_results": {"notes": ["The plasma frequency is 6.75 eV in the ab plane and 8.13 along c, with a root mean square of 7.24. On their own k-mesh, these sums have 0.30 states per eV and atom at the Fermi level.", "The resistivity times λ is 11.3 × 10⁻¹⁶ Ω m² in the ab plane and 9.59 along c, with a harmonic mean of 10.7."]}, "run_times": {"this_property": ["r²SCAN single point with band energies (7 atoms, 392 k-points, bands at 70 k-points): 15 s on 4 vCPUs (AMD EPYC).", "r²SCAN single point with band energies, 7 runs (7 atoms, 392 k-points): from 8 s (bands at 256 k-points) to 14 s (bands at 750 k-points) on 16 vCPUs (AMD EPYC), summing to 78 s.", "BoltzTraP2, band interpolation and Boltzmann transport, 4 runs (7 atoms): from 9 s (5 bands, 70 irreducible k-points) to 24 s (6 bands, 1,500 irreducible k-points) on 4 vCPUs (AMD EPYC), summing to 63 s.", "Together these used 26 vCPU-minutes."]}}